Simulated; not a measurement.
{"material": "amorphous SiO₂/largely crystalline HfO₂ with an oxide layer of 75% Zr and 25% Pm", "family": "dipole layers between amorphous silica and largely crystalline hafnia", "design": {"dopant": "Zr", "codopant": "Pm", "share": 25}, "added_cations_1e14_per_cm2": {"Pm": 1.81, "Zr": 5.44}, "method": "Learned potentials made this structure. NEP89 quenched the two films, and PET-MAD relaxed them, and then, with every mass set to 25 u, melted the middle of the stack at 5000 K, held it at 3200 K for 4.5 ps, cooled it to 1400 K in 9 ps and then to 100 K, and relaxed it. r²SCAN in our DFT code at 500 eV (PAW, Γ point, dipole correction) then relaxed it for up to 12 steps, towards 0.12 eV/Å. Atoms tagged 0 stayed where the potentials put them, and those tagged 2 moved as one body. The undoped stacks' and crystalline oxides' values were calculated beforehand in our DFT code, with the same PAW files. A threshold shift is the vacuum step of a blank, which is the same stack with a layer of HfO₂, less this stack's. The learned potential is poor for open 4f shells, so it melted La in place of Pm, and only the DFT relaxation tells the two apart. There Pm is trivalent, with its 4f electrons held in the core, so their levels are left out of the gap.", "check_against_measurements": "This method missed its check: for six elements, differences between mean shifts were 0.32 V off, where 0.25 was allowed and predicting no change gives 0.44. That supports a large change's direction, and not its size. The other quantities are unchecked. No measured shift was compared for Pm. No measured shift was compared for Zr.", "limits": "There is no silicon channel, gate metal or fixed charge, and the layer was put at the interface by hand. The potentials have no explicit long-range electrostatics. PET-MAD's energies favour large dipoles more than r²SCAN's do, so it probably exaggerates differences between layers. The slab's free faces can set its gap. The melt's height is fixed by an assumed volume for each oxide, which the added thickness mostly repeats.", "note": "This is one small glass. Its step scatters from glass to glass by 0.6 to 1.2 V, depending on the layer, so only the mean of many is a prediction. A state's shares are as our DFT code divides it among the atoms, and another division would give other shares.", "caution": "Some of these results are doubtful; see the notes after them.", "zero_of_the_shifts": "The blank only adds HfO₂ to HfO₂, which should shift nothing, yet its vacuum step lies 0.26 ± 0.05 V from that of the stack with no layer, for an unknown cause. So the zero of these shifts is unsure by about that much, and those from the blank were mostly more negative than the measured ones. This layer's mean shift is negative from the blank and positive from the stack with no layer, so the calculation doesn't show which way it moves a threshold.", "threshold_shift_of_all_cells_V": {"mean": -0.224, "standard_error": 0.069, "cells": 126, "mean_from_the_stack_with_no_layer": 0.037}, "r2SCAN": {"vacuum_step_hafnia_less_silica_eV": -1.306, "slab_gap_eV": 4.206, "highest_filled_state_shares": {"O": 0.94, "Si": 0.0, "Hf": 0.04, "Zr": 0.0, "Pm": 0.01}, "lowest_empty_state_shares": {"O": 0.4, "Si": 0.0, "Hf": 0.55, "Zr": 0.04, "Pm": 0.0}, "threshold_shift_V": 0.29, "largest_force_left_eV_per_angstrom": 0.107, "dopants": {"Pm": {"effective_coordination_number": 5.39, "oxygen_bond_angstrom": 2.396, "share_of_its_oxygens_on_Si": 0.5, "share_of_its_oxygens_on_Hf": 0.67}, "Zr": {"effective_coordination_number": 5.32, "oxygen_bond_angstrom": 2.07, "share_of_its_oxygens_on_Si": 0.32, "share_of_its_oxygens_on_Hf": 0.71}}, "Si_O_Si_bridges": 40, "oxygens_on_one_Si": 16, "O_O_bonds": 0}, "structure_from_the_learned_potentials": {"cell_angstrom": [10.5, 10.5, 29.0], "elements": "O Si O O O Si Si Si Si O O Si O O O O Si O O O O O O Si O Si O O O O O Si O O O O Si O O Si O O Si O Si Si O O O Si Si Si Si O Si Si O Si O O O Si Si O O O O O O O O O O Hf O O O Hf Hf Hf O O O Hf O O O O Hf Hf Hf Hf O Hf Hf O O O O O Hf Hf O O O Hf Hf Hf O O O O O O O Hf O O O O O O O Hf O O Hf Hf Hf O O Hf O O O O Hf O O O O O O Hf O Zr Pm O O Pm O O O O O Zr Zr O O O O O Zr O O Zr Zr", "tags": "10011101111111000001100011010111011110101011100001010001110100000111000122221112212121111111212211222121222122221112111221121212211122112211221211111111111111111111111", "positions_angstrom": [[9.249, 8.823, 11.901], [4.524, 10.298, 5.676], [1.972, 4.996, 6.222], [3.613, 0.014, 9.831], [1.89, 4.535, 10.557], [3.879, 1.281, 10.832], [3.104, 3.962, 6.792], [3.831, 5.847, 16.816], [5.706, 8.362, 10.676], [10.397, 0.694, 11.779], [1.514, 9.658, 13.502], [4.563, 1.644, 15.089], [3.062, 0.937, 12.212], [7.478, 2.642, 9.952], [4.598, 0.019, 7.314], [3.506, 0.895, 5.012], [0.924, 6.164, 6.687], [7.426, 4.479, 6.069], [9.435, 8.549, 8.386], [3.088, 5.059, 12.823], [5.453, 0.467, 14.424], [1.912, 10.171, 6.617], [0.801, 6.593, 8.256], [9.848, 1.529, 6.02], [3.769, 4.661, 17.989], [7.692, 4.82, 13.087], [3.828, 8.836, 5.452], [7.785, 0.744, 11.906], [4.62, 3.964, 6.125], [8.495, 4.631, 14.436], [4.547, 4.412, 10.645], [10.462, 7.578, 9.246], [3.237, 8.404, 7.97], [5.218, 5.666, 16.012], [5.982, 5.286, 12.846], [0.687, 5.852, 12.536], [8.527, 7.371, 11.328], [7.57, 10.186, 7.269], [7.449, 3.324, 12.408], [2.565, 8.672, 6.496], [4.39, 3.044, 14.317], [9.697, 3.078, 6.426], [6.996, 2.088, 11.416], [7.271, 8.054, 10.651], [5.588, 5.475, 11.191], [2.15, 1.126, 5.895], [9.974, 0.565, 7.333], [9.91, 5.659, 6.303], [6.497, 2.114, 6.656], [3.226, 4.03, 9.791], [7.138, 0.727, 6.085], [9.064, 10.428, 11.295], [8.919, 4.444, 6.775], [8.658, 4.427, 8.393], [4.135, 9.626, 8.598], [7.35, 4.109, 9.28], [5.435, 8.882, 9.188], [1.673, 4.63, 12.168], [6.092, 4.233, 8.271], [0.89, 8.302, 10.338], [2.488, 2.455, 6.791], [8.942, 10.105, 8.151], [6.124, 3.7, 6.728], [1.508, 7.546, 6.013], [8.492, 1.073, 5.24], [7.0, 5.205, 10.427], [8.84, 0.076, 9.701], [9.458, 6.695, 10.206], [3.309, 4.565, 8.257], [6.03, 0.002, 5.14], [0.724, 1.404, 5.163], [3.201, 2.43, 9.921], [3.557, 2.788, 22.17], [5.307, 3.905, 22.451], [0.06, 5.315, 21.969], [5.301, 5.276, 23.92], [1.955, 6.76, 19.906], [7.106, 0.386, 19.921], [7.037, 5.642, 19.808], [7.06, 1.322, 23.56], [7.058, 0.065, 21.978], [8.774, 4.236, 20.365], [1.806, 0.026, 23.932], [5.364, 2.86, 18.399], [7.055, 8.039, 22.161], [3.448, 9.673, 18.371], [5.32, 1.996, 16.498], [3.904, 8.434, 14.694], [0.997, 7.904, 12.36], [3.44, 0.549, 19.874], [0.1, 5.67, 19.805], [1.54, 2.996, 18.211], [3.546, 5.316, 21.969], [0.027, 0.428, 19.91], [8.811, 3.904, 22.454], [8.804, 5.278, 23.921], [1.817, 9.468, 20.336], [3.422, 2.087, 18.394], [8.813, 0.026, 23.93], [5.308, 0.027, 23.934], [5.305, 9.157, 22.461], [3.569, 5.482, 19.906], [3.554, 0.064, 21.977], [5.007, 6.92, 10.93], [0.06, 2.789, 22.172], [3.551, 6.567, 23.554], [1.808, 3.906, 22.457], [1.726, 8.342, 18.604], [0.059, 0.066, 21.973], [0.054, 8.04, 22.164], [5.311, 2.469, 23.98], [1.8, 7.719, 23.984], [1.826, 4.218, 20.107], [5.39, 9.448, 20.289], [10.334, 4.368, 18.318], [3.559, 1.319, 23.56], [8.805, 9.445, 20.326], [0.079, 9.567, 18.466], [8.785, 1.546, 20.236], [1.81, 2.468, 23.988], [5.305, 7.716, 23.982], [10.296, 0.642, 14.728], [1.318, 3.434, 16.335], [7.052, 6.569, 23.55], [1.7, 1.515, 20.061], [7.05, 5.315, 21.965], [3.563, 9.579, 16.2], [8.806, 9.157, 22.457], [0.06, 1.318, 23.561], [3.63, 7.228, 17.689], [5.308, 9.364, 11.844], [0.111, 9.215, 15.352], [7.062, 2.79, 22.167], [8.801, 7.719, 23.981], [5.339, 1.466, 19.897], [5.206, 4.132, 20.251], [1.803, 9.157, 22.458], [3.553, 8.04, 22.17], [1.69, 8.883, 16.531], [2.777, 5.626, 15.591], [1.804, 5.277, 23.931], [8.809, 2.469, 23.987], [8.841, 6.715, 20.017], [0.054, 6.571, 23.554], [8.272, 6.248, 12.457], [3.725, 9.484, 13.047], [0.312, 5.034, 15.041], [10.392, 1.792, 18.256], [5.195, 6.701, 19.919], [7.174, 0.136, 16.179], [2.899, 7.935, 12.196], [1.113, 3.314, 12.994], [7.038, 4.226, 18.373], [7.089, 7.102, 18.306], [7.225, 9.623, 18.386], [8.88, 8.248, 18.542], [1.04, 1.19, 13.288], [7.228, 1.704, 18.184], [0.122, 7.571, 14.309], [0.114, 7.058, 18.199], [5.452, 9.261, 16.737], [5.412, 1.713, 11.248], [8.773, 3.01, 18.767], [8.929, 8.968, 16.399], [3.113, 0.842, 15.278], [5.478, 8.33, 18.581], [4.354, 4.975, 14.28]]}, "structure_after_r2SCAN": {"cell_angstrom": [10.5, 10.5, 29.0], "elements": "O Si O O O Si Si Si Si O O Si O O O O Si O O O O O O Si O Si O O O O O Si O O O O Si O O Si O O Si O Si Si O O O Si Si Si Si O Si Si O Si O O O Si Si O O O O O O O O O O Hf O O O Hf Hf Hf O O O Hf O O O O Hf Hf Hf Hf O Hf Hf O O O O O Hf Hf O O O Hf Hf Hf O O O O O O O Hf O O O O O O O Hf O O Hf Hf Hf O O Hf O O O O Hf O O O O O O Hf O Zr Pm O O Pm O O O O O Zr Zr O O O O O Zr O O Zr Zr", "tags": "10011101111111000001100011010111011110101011100001010001110100000111000122221112212121111111212211222121222122221112111221121212211122112211221211111111111111111111111", "positions_angstrom": [[9.234, 8.911, 11.871], [4.524, 10.298, 5.676], [1.972, 4.996, 6.222], [3.593, 0.034, 9.813], [1.854, 4.604, 10.525], [3.847, 1.34, 10.762], [3.104, 3.962, 6.792], [3.513, 6.295, 16.7], [5.691, 8.397, 10.696], [10.371, 0.822, 11.684], [1.408, 9.819, 13.447], [4.382, 1.987, 14.976], [3.012, 1.048, 12.134], [7.486, 2.69, 9.979], [4.598, 0.019, 7.314], [3.506, 0.895, 5.012], [0.924, 6.164, 6.687], [7.426, 4.479, 6.069], [9.435, 8.549, 8.386], [3.037, 5.299, 12.712], [5.395, 0.889, 14.363], [1.912, 10.171, 6.617], [0.801, 6.593, 8.256], [9.848, 1.529, 6.02], [3.402, 5.147, 17.902], [7.612, 4.896, 13.065], [3.828, 8.836, 5.452], [7.75, 0.798, 11.891], [4.62, 3.964, 6.125], [8.398, 4.732, 14.428], [4.519, 4.433, 10.647], [10.47, 7.598, 9.241], [3.237, 8.404, 7.97], [4.95, 6.053, 15.988], [5.946, 5.406, 12.813], [0.632, 6.015, 12.498], [8.524, 7.429, 11.322], [7.57, 10.186, 7.269], [7.353, 3.379, 12.43], [2.565, 8.672, 6.496], [4.228, 3.403, 14.242], [9.697, 3.078, 6.426], [6.948, 2.138, 11.42], [7.252, 8.079, 10.663], [5.553, 5.52, 11.155], [2.15, 1.126, 5.895], [9.974, 0.565, 7.333], [9.91, 5.659, 6.303], [6.497, 2.114, 6.656], [3.197, 4.071, 9.788], [7.138, 0.727, 6.085], [9.042, 10.518, 11.264], [8.919, 4.444, 6.775], [8.658, 4.427, 8.393], [4.135, 9.626, 8.598], [7.346, 4.137, 9.28], [5.442, 8.927, 9.207], [1.628, 4.795, 12.121], [6.092, 4.233, 8.271], [0.88, 8.367, 10.312], [2.488, 2.455, 6.791], [8.942, 10.105, 8.151], [6.124, 3.7, 6.728], [1.508, 7.546, 6.013], [8.492, 1.073, 5.24], [6.976, 5.246, 10.412], [8.789, 0.104, 9.677], [9.461, 6.739, 10.215], [3.309, 4.565, 8.257], [6.03, 0.002, 5.14], [0.724, 1.404, 5.163], [3.158, 2.471, 9.856], [3.198, 3.346, 22.085], [4.948, 4.462, 22.366], [-0.298, 5.872, 21.884], [4.942, 5.833, 23.835], [1.622, 7.27, 19.803], [6.769, 0.897, 19.834], [6.675, 6.135, 19.718], [6.701, 1.879, 23.476], [6.699, 0.623, 21.894], [8.414, 4.768, 20.273], [1.447, 0.583, 23.848], [5.021, 3.33, 18.292], [6.696, 8.596, 22.077], [3.093, 10.154, 18.273], [4.976, 2.328, 16.457], [3.733, 8.737, 14.697], [0.931, 8.078, 12.346], [3.098, 1.05, 19.778], [-0.252, 6.176, 19.718], [1.19, 3.477, 18.169], [3.187, 5.873, 21.884], [-0.331, 0.935, 19.818], [8.452, 4.461, 22.369], [8.445, 5.836, 23.836], [1.464, 9.995, 20.25], [3.084, 2.579, 18.331], [8.454, 0.584, 23.846], [4.949, 0.584, 23.849], [4.946, 9.714, 22.376], [3.216, 5.974, 19.82], [3.195, 0.622, 21.892], [4.959, 6.96, 10.886], [-0.299, 3.346, 22.087], [3.192, 7.124, 23.47], [1.449, 4.464, 22.373], [1.361, 8.848, 18.533], [-0.3, 0.624, 21.888], [-0.305, 8.598, 22.08], [4.952, 3.026, 23.896], [1.441, 8.277, 23.899], [1.475, 4.737, 20.057], [5.021, 9.982, 20.205], [10.007, 4.852, 18.251], [3.2, 1.877, 23.476], [8.456, 9.974, 20.246], [-0.283, 10.06, 18.378], [8.428, 2.077, 20.167], [1.451, 3.026, 23.903], [4.946, 8.274, 23.898], [10.149, 0.872, 14.566], [1.051, 3.842, 16.286], [6.694, 7.127, 23.465], [1.348, 2.02, 19.966], [6.691, 5.872, 21.88], [3.237, 9.936, 16.12], [8.447, 9.714, 22.372], [-0.299, 1.875, 23.476], [3.31, 7.711, 17.519], [5.299, 9.379, 11.885], [-0.221, 9.465, 15.24], [6.703, 3.347, 22.082], [8.442, 8.276, 23.897], [5.012, 1.983, 19.799], [4.857, 4.653, 20.168], [1.444, 9.714, 22.373], [3.194, 8.597, 22.086], [1.337, 9.304, 16.446], [2.539, 6.01, 15.42], [1.445, 5.834, 23.846], [8.45, 3.027, 23.903], [8.486, 7.232, 19.938], [-0.305, 7.128, 23.47], [8.26, 6.299, 12.441], [3.644, 9.636, 12.98], [0.156, 5.314, 14.852], [10.033, 2.275, 18.178], [4.824, 7.213, 19.837], [6.845, 0.56, 16.194], [2.842, 8.068, 12.177], [1.064, 3.507, 12.97], [6.676, 4.702, 18.299], [6.729, 7.579, 18.226], [6.875, 10.093, 18.327], [8.527, 8.728, 18.47], [0.984, 1.367, 13.221], [6.922, 2.168, 18.065], [-0.068, 7.752, 14.276], [-0.241, 7.554, 18.131], [5.126, 9.716, 16.677], [5.378, 1.746, 11.189], [8.428, 3.51, 18.687], [8.583, 9.405, 16.289], [2.93, 1.149, 15.038], [5.13, 8.818, 18.521], [4.235, 5.335, 14.222]]}, "notes_on_the_results": {"known_limit": "Where our DFT code holds a lanthanide's 4f shell in the core, it uses pslibrary's PAW files with an added f projector. That projector was set by agreement with VASP, so a repeat in VASP isn't wholly independent. "}, "run_times": ["melt and quench of 2 cells with the learned potential PET-MAD, 64 runs (167 atoms): 2,367 to 5,759 s each on 4 vCPUs (AMD EPYC, Intel Xeon).", "r²SCAN relaxation in our DFT code, 127 runs (167 atoms): 127 to 958 s each on 16 vCPUs (AMD EPYC, Intel Xeon).", "HSE06 single point in our DFT code, 4 runs (167 atoms): 510 to 1,216 s each on 16 vCPUs (AMD EPYC, Intel Xeon)."]}